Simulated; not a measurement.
{"formula": "Ru5Rh", "space_group": "Cm", "property": "plasma frequency and Fermi velocity", "method": {"name": "r²SCAN", "program": "The DFT code and BoltzTraP2 26.3.1", "known_error": "In our tests on 28 metals, its plasma frequencies missed the measured ones by 13% in the median and were mostly too high, most of all in the magnets Fe and FeSn, at 1.7 and 2.6 times the measured."}, "notes": ["BoltzTraP2 interpolated the bands from 1926 irreducible k-points. The sums over the Fermi surface are at 300 K, without spin–orbit coupling. The plasma frequency is Drude's, unscreened. All electrons are taken to have one mean free path λ, which isn't calculated. Correlations that make electrons heavier are left out."], "structure": {"cell": {"a": 9.743, "b": 2.703, "c": 6.34, "beta": 103.61}, "sites": [["Ru", "2a", 0, 0, 0], ["Ru", "2a", 0.0555, 0, 0.6158], ["Ru", "2a", 0.3323, 0, 0.6688], ["Ru", "2a", 0.6641, 0, 0.3356], ["Ru", "2a", 0.7201, 0, 0.9426], ["Rh", "2a", 0.3873, 0, 0.2787]], "relaxed_in": "r²SCAN", "starting_structure": "a calculated one from the Alexandria database"}, "values": {"plasma_frequency_eV": 7.16, "rms_fermi_velocity_1e5_m_per_s": 5.67, "resistivity_times_mean_free_path_1e-16_ohm_m2": 5.75, "lowest_plasma_frequency_eV": 6.29, "highest_plasma_frequency_eV": 7.76, "resistivity_times_mean_free_path_along_best_axis_1e-16_ohm_m2": 5.1, "resistivity_times_mean_free_path_along_worst_axis_1e-16_ohm_m2": 7.59}, "ground_state": {"method": "r²SCAN", "program": "dft", "energy_above_hull_meV_per_atom": 7, "magnetic_order": "none"}, "notes_on_the_results": {"notes": ["The plasma frequency is 7.76 eV along b, 7.35 at 5° from [10−1] and 6.29 at 24° from the normal to the ab plane, with a root mean square of 7.16. On their own k-mesh, these sums have 0.83 states per eV and atom at the Fermi level.", "The resistivity times λ is 5.10 × 10⁻¹⁶ Ω m² along b, 5.17 at 7° from [10−1] and 7.59 at 22° from the normal to the ab plane, with a harmonic mean of 5.75."]}, "run_times": {"this_property": ["r²SCAN single point with band energies (6 atoms, 576 k-points, bands at 262 k-points): 29 s on 4 vCPUs (AMD EPYC).", "r²SCAN single point with band energies, 5 runs (6 atoms, 576 k-points): from 13 s (bands at 320 k-points) to 21 s (bands at 963 k-points) on 16 vCPUs (AMD EPYC), summing to 91 s.", "BoltzTraP2, band interpolation and Boltzmann transport, 3 runs (6 atoms, 10 bands): from 13 s (262 irreducible k-points) to 29 s (1,926 irreducible k-points) on 4 vCPUs (AMD EPYC), summing to 57 s.", "Together these used 30 vCPU-minutes."]}}